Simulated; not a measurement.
{"formula": "CdIn2SiAs4", "space_group": "I-42m", "property": "second-order optical susceptibility", "method": {"name": "r²SCAN perturbation theory to third order, for the electrons at low frequency with the ions held, on the structure from r²SCAN+rVV10", "program": "The DFT code, with our own scripts for the figures over directions", "known_error": "The error of these figures isn't known, since our tests against measurement counted no such run."}, "notes": ["The response has local fields but no excitons, and keeps r²SCAN's own gap, which is about 0.7 eV on its k-mesh, though a mesh can miss the band edges.", "A direction in square brackets is a lattice vector's."], "caution": "Some of these results are doubtful; see the notes after them.", "values": {"powder_d_pm_per_V": null, "largest_d_with_pump_and_harmonic_polarised_alike_pm_per_V": null}, "structure": {"cell": {"a": 5.989, "c": 11.532}, "sites": [["Cd", "2a", 0, 0, 0], ["In", "4d", 0, 0.5, 0.25], ["Si", "2b", 0, 0, 0.5], ["As", "8i", 0.2292, 0.2292, 0.3838]], "relaxed_in": "r²SCAN+rVV10", "starting_structure": "a calculated one from the Alexandria database"}, "ground_state": {"method": "r²SCAN+rVV10", "program": "dft", "energy_above_hull_meV_per_atom": 4, "magnetic_order": "none"}, "notes_on_the_results": {"notes": ["This run failed a check, so its figures are only in these notes, as calculated, and aren't given as values. In r²SCAN+rVV10 the least direct gap is only 0.66 eV, which is too small for us to rely on a response of third order. The program's own bound on the numerical error of its third-order response, in r²SCAN, stayed over a quarter of the largest entry on the meshes that were tried.", "d = χ⁽²⁾/2 in pm/V, with x, y and z along a, b and c: d₁₄ = −149, and symmetry gives the rest.", "Kurtz and Perry's root mean square over orientations, as for a powder, is 126 pm/V. With the pump and its harmonic polarised alike, d reaches 172 pm/V, along [221].", "The electrons' refractive index at low frequency is 3.453 for light polarised across c and 3.455 along it. Miller's ratio, the powder's d over the cube of the mean susceptibility of 10.9, is 0.097 pm/V.", "The k-points, the basis and the real-space grids leave an error of up to about 42% of the largest entry of χ⁽²⁾. That is the program's own bound, whose part from the k-points was 2 to 25 times the true error in our tests.", "The remaining notes are on the crystal's structure and ground state.", "At its size, the gap in r²SCAN+rVV10 is typically 20 to 40% too narrow, by our tests, and can be under half the real one."]}, "run_times": {"this_property": ["r²SCAN DFPT Raman tensors and χ⁽²⁾ with their ground state, 2 runs (8 atoms, 1,200-point k-mesh for the field's response in a reduced basis): 43 min (4×4×4 k-mesh) and 60 min (5×5×5 k-mesh) on 16 vCPUs (AMD EPYC)."]}}